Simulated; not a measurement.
{"formula": "LaY2Ag6", "space_group": "P6/mmm", "property": "relaxed structure and formation energy", "method": {"name": "r²SCAN", "program": "dft", "known_error": "On alloys and other crystals with few anions or none in our tests, it missed measured formation enthalpies by 0.05 eV per atom and volumes by 1.5% on average. Its competing phases and elements may have used any of our builds. Put on one zero, their energies agreed within 0.13 meV per atom in nine of ten, but about one magnetic run in fifty ended in another state."}, "notes": ["A learned potential took the relaxation's first steps, and DFT finished it. No distortion of lower symmetry was looked for, except any that an order of spins or orbitals brings, so the crystal may be unstable against one.", "The hull is built from a list of measured and predicted phases of these elements, in the same method. Most of those were relaxed by a learned potential and then loosely by DFT, which in a few left the potential's cell as it was.", "In our tests the cohesive energies of 22 transition metals missed by 0.4 eV per atom on average, and a compound carries its elements' errors in proportion.", "The states at the Fermi level are averaged over about 0.1 eV.", "The formation energy is relative to double hcp La, hcp Y (ferromagnetic in r²SCAN, unlike the real metal; the moments lower that metal by about 40 meV per Y atom) and fcc Ag.", "Our list of phases has no other structure of this formula, so none was compared."], "values": {"formation_energy_eV_per_atom": -0.258, "energy_above_hull_meV_per_atom": 53, "cohesive_energy_eV_per_atom": 3.52, "band_gap_eV": 0.0, "states_at_fermi_level_per_eV_per_atom": 0.75, "unenhanced_sommerfeld_coefficient_mJ_per_K2_per_mol_of_atoms": 1.76, "density_g_per_cm3": 7.79, "volume_Å3_per_atom": 22.84, "magnetic_order": "none", "dimensions_of_bonding": 3, "is_polar": false, "nearest_neighbours_Å": {"Ag–Ag": 2.69, "Y–Ag": 3.24, "La–Ag": 3.28}, "neighbours": {"La": "12 Ag at 3.28 Å and 2 La at 3.51 Å", "Y": "12 Ag at 3.24 Å and 2 Y at 3.51 Å", "Ag": "3 Ag (1 at 2.69 and 2 at 2.76 Å), 4 Y at 3.24 Å and 2 La at 3.28 Å"}, "lowest_mixture_of_other_formulas": [{"formula": "YAg2", "space_group": "I4/mmm", "share_of_atoms": 0.667, "formation_energy_eV_per_atom": -0.315, "structure_is_from": "the Materials Project"}, {"formula": "LaAg2", "space_group": "Imma", "share_of_atoms": 0.333, "formation_energy_eV_per_atom": -0.3, "structure_is_from": "the Materials Project"}], "energy_above_that_mixture_meV_per_atom": 53}, "structure": {"cell": {"a": 8.222, "c": 3.512}, "sites": [["La", "1a", 0, 0, 0], ["Y", "2c", "1/3", "2/3", 0], ["Ag", "6k", 0.3363, 0, 0.5]], "relaxed_in": "r²SCAN", "before_relaxation": {"source": "a calculated one from the Alexandria database", "space_group": "P6/mmm", "cell": {"a": 8.304, "c": 3.512}, "sites": [["La", "1a", 0, 0, 0], ["Y", "2c", "1/3", "2/3", 0], ["Ag", "6k", 0.3361, 0, 0.5]]}}, "notes_on_the_results": {"notes": ["No lower state came from starting with parallel or opposed spins."]}, "run_times": {"relaxation_and_ground_state": ["The learned potential PET-MAD, first guess at the structure, which DFT may not use (9 atoms): 15 s on 4 vCPUs (AMD EPYC).", "r²SCAN single point, 7 runs (9 atoms): from 10 s (360 k-points, light settings) to 19 s (250 k-points, spin-polarised, light settings) on 4 vCPUs (AMD EPYC), summing to 1.8 min.", "r²SCAN single point, 3 runs (18 atoms, spin-polarised, light settings): from 10 s (5×5×5 k-mesh) to 22 s (180 k-points) on 16 vCPUs (AMD EPYC), summing to 49 s.", "r²SCAN relaxation, 2 runs (9 atoms): 11 s (275 k-points, 5 steps) and 12 s (504 k-points, 4 steps) on 16 vCPUs (AMD EPYC).", "r²SCAN single point with band energies (9 atoms, 275 k-points, bands at 118 k-points): 14 s on 16 vCPUs (Intel Xeon).", "Together these used 31 vCPU-minutes."]}}